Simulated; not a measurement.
{"formula": "Ba2NdIrO6", "space_group": "Fm-3m", "property": "band gap", "method": {"name": "HSE06, without phonons or spin–orbit coupling", "program": "our DFT code", "known_error": "In our one test on a magnet of a 4d or 5d metal HSE06's gap was about 2 eV wider than the measured one, and in 44 magnetic insulators of 3d metals it missed by 0.7 eV on average."}, "notes": ["The least direct gap is taken within one spin.", "HSE06's band edges were sought on its k-mesh, at points where the ground state's bands lie at or near their edges, and where its own levels pointed to a narrower gap. So a place that symmetry doesn't fix is usually taken from those bands, and is only rough.", "Real 4f levels can lie within the gap, and absorb light below it.", "HSE06 with spin–orbit coupling isn't set up here for magnets.", "Spin–orbit coupling, which is left out, may change this gap.", "Coordinates of k are in the reciprocal axes of the conventional cell.", "The remaining notes are on the crystal's structure and ground state.", "Nd is calculated as trivalent, with its 4f electrons held in the core, so their moment and levels are left out. Its PAW file is pslibrary's, regenerated with an added f projector that was set by agreement with VASP.", "Without a U, r²SCAN can turn an insulating oxide or halide with moments into a metal.", "The ground state's values with spin–orbit coupling are our DFT code's without it, plus the changes that VASP finds in r²SCAN, since our DFT code can't add it with our PAW files that hold 4f electrons in the core.", "The magnetic orders were compared without spin–orbit coupling, which is strong on Ir, and can change which is lowest.", "r²SCAN can give a metal moments that are too large, or that the real one lacks, and can choose the wrong order."], "caution": "Some of these results are doubtful; see the notes after them.", "values": {"band_gap_eV": 0.82, "gap_type": "indirect", "valence_top_at": "near k = (0.6, 0.6, 0.2)", "conduction_bottom_at": "Γ", "least_direct_gap_eV": 1.26, "least_direct_gap_at": "near k = (0.4, 0.4, 0)", "band_gap_with_spin_orbit_eV": null}, "structure": {"cell": {"a": 8.52}, "sites": [["Ba", "8c", 0.25, 0.25, 0.25], ["Nd", "4a", 0, 0, 0], ["Ir", "4b", 0.5, 0.5, 0.5], ["O", "24e", 0.2701, 0, 0]], "relaxed_in": "r²SCAN", "starting_structure": "a calculated one from the Materials Project"}, "ground_state": {"method": "r²SCAN", "program": "our DFT code", "energy_above_hull_meV_per_atom": 0, "band_gap_eV": 0.0, "band_gap_with_spin_orbit_eV": 0.0, "magnetic_order_without_4f_moments": "ferromagnetic"}, "notes_on_the_results": {"notes": ["Both edges belong to the minority spin.", "HSE06's state is the lower of two that were found with the d or f orbitals filled differently, by 21 meV per atom.", "HSE06 can hold up moments and open a false gap in a compound of a 4d or 5d metal that is really a metal, as many ruthenates and molybdates are.", "The structure was relaxed as a metal's, since r²SCAN leaves it no gap.", "The remaining notes are on the crystal's structure and ground state.", "The Ir ions lie on a symmetry axis and, by a rough count from the net moment, may have their d level partly filled. Uniform strains that split it led to no clearly lower state, but no run started from a Jahn–Teller distortion that alternates from ion to ion. So r²SCAN could have missed a gap that needs such a distortion, or an order of the orbitals or charges.", "By the formula's charges, its Ir has four 5d electrons, and in an octahedron spin–orbit coupling usually leaves such an ion with no moment (J = 0). So the real crystal may well have no moments on Ir, and no order of them. In our tests K₂OsBr₆ and Ba₂YIrO₆ kept their moments even with the coupling, though both are really non-magnetic (Warzanowski et al., doi:10.1103/PhysRevB.108.125120, 2023; and Hammerath et al., arXiv:1707.06027, 2017)."]}, "run_times": {"this_property": ["Our DFT code, HSE06 single point with band energies, 2 runs (10 atoms, 5×5×5 k-mesh, bands at 7 k-points, spin-polarised): 3.4 to 3.7 min each on 16 vCPUs (AMD EPYC).", "Our DFT code, PBEsol+U single point, 4 runs (10 atoms, 16 k-points, spin-polarised): 5 to 7 s each on 4 vCPUs (AMD EPYC), summing to 23 s.", "Our DFT code, PBEsol+U search for the lowest filling of the orbitals (10 atoms, 16 k-points, spin-polarised, light settings): 42 s on 4 vCPUs (AMD EPYC).", "Together these used 2.0 vCPU-hours."]}}